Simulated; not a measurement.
{"formula": "Hg3OCl2", "space_group": "P-1", "property": "band gap", "method": {"name": "HSE06, without phonons or spin–orbit coupling, but for the values that name the coupling", "program": "dft", "known_error": "In our tests on 150 semiconductors to which it gave 1 to 4 eV, HSE06 missed the measured gap by 0.3 eV on average, and was up to about 1 eV too narrow in ionic ones."}, "notes": ["HSE06's band edges were sought on its k-mesh, at points where the ground state's bands lie at or near their edges, and where its own levels pointed to a narrower gap. So a place that symmetry doesn't fix is usually taken from those bands, and is only rough.", "The change that spin–orbit coupling makes to the gap is from HSE06 made self-consistent with it.", "Coordinates of k are in the reciprocal axes of the conventional cell."], "values": {"band_gap_eV": 2.97, "gap_type": "indirect", "valence_top_at": "near k = (0.21, 0.11, −0.01)", "conduction_bottom_at": "near k = (0.48, 0.01, 0.24)", "least_direct_gap_eV": 3.07, "least_direct_gap_at": "near k = (0.43, 0.09, −0.04)", "band_gap_with_spin_orbit_eV": 3.0, "least_direct_gap_with_spin_orbit_eV": 3.1}, "structure": {"cell": {"a": 5.92, "b": 6.539, "c": 8.798, "alpha": 73, "beta": 86.92, "gamma": 69.63}, "sites": [["Hg", "2i", 0.2141, 0.1089, 0.1342], ["Hg", "2i", 0.2449, 0.7172, 0.8746], ["Hg", "2i", 0.2649, 0.536, 0.3216], ["O", "2i", 0.3755, 0.3966, 0.1449], ["Cl", "2i", 0.1369, 0.7191, 0.5137], ["Cl", "2i", 0.3723, 0.1842, 0.8013]], "relaxed_in": "r²SCAN+rVV10", "starting_structure": "a calculated one from the Alexandria database"}, "ground_state": {"method": "r²SCAN+rVV10", "program": "dft", "energy_above_hull_meV_per_atom": 65, "band_gap_eV": 2.28, "band_gap_with_spin_orbit_eV": 2.3, "magnetic_order": "none"}, "run_times": {"this_property": ["HSE06 single point with band energies, 2 runs (12 atoms): 25 s (18 k-points, bands at 4 k-points) and 42 s (40 k-points, bands at 8 k-points) on 16 vCPUs (Intel Xeon).", "HSE06+SOC single point with band energies (12 atoms, 18 k-points, bands at 4 k-points): 71 s on 32 vCPUs (Intel Xeon).", "Together these used 56 vCPU-minutes."]}}